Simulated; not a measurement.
{"formula": "PaPuS3", "space_group": "Pnma", "property": "Bader charges", "method": {"name": "r²SCAN, with Bader's analysis of the density", "program": "our DFT code", "known_error": "In our tests on over 100 crystals, our DFT code's and VASP's mean charges of an element differed by 0.01 e in the median, and by about 0.3 e at most, in perchlorates, where our DFT code's match a calculation with all the electrons."}, "notes": ["A Bader charge is not an oxidation state: in a salt it's usually smaller, and in an alloy it also counts how the atoms share the space.", "Our own script averages the atoms' charges, and gives any maximum of the density on a bond between two like atoms of a non-metal or metalloid to those atoms.", "Electrons between the atoms, as in an electride, count as an atom's unless the density has a maximum there.", "The values leave out spin–orbit coupling.", "The remaining notes are on the crystal's structure and ground state.", "Few compounds of Pa have been made, so a missing competing phase is likelier than usual.", "A partly filled 5f shell has several states in r²SCAN, and a calculation can end in one that is up to 0.1 eV per atom above the lowest, with another gap and another ranking of the magnetic orders.", "The ground state's moments on protactinium and plutonium are the spins alone, without the orbital moments that spin–orbit coupling brings. The real moments on protactinium and plutonium, and their order, may be quite different, or they may vanish.", "r²SCAN puts the filled 5f levels of protactinium and plutonium too high and the empty ones too low, which can close a gap, and then makes its magnetic order unreliable.", "r²SCAN can give a metal moments that are too large, or that the real one lacks, and can choose the wrong order."], "caution": "The crystal's structure or ground state is in some doubt; see the notes after the results.", "values": {"mean_charges_e": {"Pa": 2.07, "Pu": 1.63, "S": -1.24}, "mean_basin_volumes_Å3": {"Pa": 20.4, "Pu": 20.3, "S": 23.9}}, "structure": {"cell": {"a": 7.467, "b": 3.95, "c": 15.247}, "sites": [["Pa", "4c", 0.243, 0.25, 0.0426], ["Pu", "4c", 0.3942, 0.25, 0.7915], ["S", "4c", 0.1228, 0.25, 0.4325], ["S", "4c", 0.3278, 0.25, 0.219], ["S", "4c", 0.4931, 0.25, 0.6004]], "relaxed_in": "r²SCAN", "starting_structure": "a calculated one from the Alexandria database"}, "ground_state": {"method": "r²SCAN", "program": "our DFT code", "energy_above_hull_meV_per_atom": 0, "magnetic_order": "ferromagnetic", "kind_of_order_is_decided_in_this_method": false}, "notes_on_the_results": {"notes": ["The remaining notes are on the crystal's structure and ground state.", "The magnetic order is undecided, since the lowest states are too close to rank with confidence.", "Spin–orbit coupling takes the ground state's density of states at the Fermi level from 0.43 to 0.74 per eV per atom. So large a change may come from a sharp peak, and is then unreliable."]}, "run_times": {"this_property": ["Our DFT code, r²SCAN single point with Bader charges (20 atoms, 200 k-points, spin-polarised): 5.3 min on 16 vCPUs (Intel Xeon)."]}}